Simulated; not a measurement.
{"material": "amorphous Al₀.₉Ho₀.₁O₁.₅ on Si", "family": "amorphous insulators on silicon, germanium and other cubic channels", "design": {"channel": "Si", "host": "Al", "guest": "Ho", "share": 0.1, "nitrogen": 0}, "what": "one periodic stack of amorphous Al₀.₉Ho₀.₁O₁.₅ and Si(001), with two interfaces", "formula": "Al47Ho5O94Si88", "method": "A stack is periodic, with two abrupt interfaces on Si(001), and has no native oxide, interlayer, hydrogen or fixed charge. The insulator has just enough extra anions to take the electrons of the faces' cut bonds. The insulator was melted and quenched between the faces by the learned potential PET-MAD, with every mass set to 25 u, under restraints that keep the channel whole, its back bonds free of anions, the anions apart and the film unpolarised. Then r²SCAN relaxed it for up to about eight steps at one k-point, with the channel's inner planes held, and lined up the two sides by the potentials at their atoms. The insulator's edges are medians over 6 cells of the glass alone, which PET-MAD quenched and r²SCAN relaxed. They are from PBE0 with 1/ε∞ of exact exchange, in one snapshot of PET-MAD's zero-point and 300 K vibrations. The channel's edges are HSE06's at r²SCAN's lattice, with the valence edge raised as spin–orbit coupling raises r²SCAN's. The code is our DFT code, but for the channel's lattice and spin–orbit shift and the glass's ε∞, which are VASP's.", "check_against_measurements": {"summary": "This method failed its check, against internal photoemission from one group on 12 channels and photoemission from seven groups on silicon. Between channels, a change in the insulator's conduction edge over the channel's valence edge was 0.68 eV off (root mean square), where 0.5 was allowed and predicting no change gives 0.70. A change of insulator was 0.69 eV off for electrons, against 0.64, and 0.87 for holes, against 0.92. Without silica, both were about twice as far off as predicting no change. Against internal photoemission, the conduction edges of insulators other than silica lay 0.5 eV too low on silicon, on average, and 0.5 eV too high on germanium. Barriers for holes were 0.7 eV too high on average, and Al₂O₃'s and HfO₂'s on silicon 0.9 to 2.3 eV too high. Nine of the alloy channels weren't compared, SiGe among them. The channel's gap, which the barrier for electrons subtracts, is unchecked, as are the density, the permittivity and the bonds.", "properties": {}}, "known_limit": "Where our DFT code holds a lanthanide's 4f shell in the core, it uses pslibrary's PAW files with an added f projector. That projector was set by agreement with VASP, so a repeat in VASP isn't wholly independent.", "caveats": ["The potential feels no long-range field, and it sets where the ions near the interface end up, and so the interface's dipole. Melting eight pairs again in r²SCAN moved their mean barriers by up to 0.7 eV, and the standard errors leave that out.", "A stack has a gap if r²SCAN gives it over 0.3 eV at its one k-point. The others are averaged in, and the mean is unsound if they are the majority.", "The learned potential treated Ho as Y. DFT has Ho with its 4f shell in the core, so the edges leave out any 4f levels.", "By our own rule, a cell is partly crystallised if its cations' strongest Bragg peak is over half a perfect crystal's. Glassy ones have 0.15 to 0.4 of it, and some lie between.", "The hybrid's gaps of these glasses can miss those of real films by about 2 eV either way. Silica's is 9.9 eV against a measured 8.9 (Afanas'ev and Stesmans, 2000)."], "why_null": "On silicon, melts by this potential put the conduction edges of Al₂O₃, AlN and ZrO₂ 0.9 to 1.7 eV below those from internal photoemission, so such melts' barriers are left null where the cations are mostly Al or mostly Zr.", "against_photoemission": "This very pair wasn't compared. In the check's Al₂O₃ on Si, the insulator's conduction edge over the channel's valence edge is 1.37 eV below the median of 4 series of measurements (whose values span 0.6 eV), and the barrier for holes is 1.87 eV above the median of 6 series of measurements (whose values span 1.0 eV). This design may miss by another amount.", "this_stack": {"electron_barrier_ev": null, "hole_barrier_ev": null, "r2scan_gap_at_one_k_point_ev": 0.857}, "mean_of_all_stacks": {"electron_barrier_ev": null, "hole_barrier_ev": null, "percent_with_a_gap": 80.0}, "partly_crystallised": false, "strongest_bragg_peak_of_the_cations": 0.19, "mean_atom_of_the_channel_faces": {"bonds_to_insulator_anions": 2.0, "bonds_to_insulator_cations": 0.062, "bonds_along_the_face": 0.0, "share_with_under_four_bonds": 0.0}, "largest_force_left_ev_angstrom": 0.064, "quench_ps": 14.4, "structure_from_learned_potential": {"lattice_angstrom": [[10.88, 0.0, 0.0], [0.0, 10.88, 0.0], [0.0, 0.0, 30.783]], "sites_fractional": [["Si", 0.9734, 0.0032, 0.4469], ["Si", 0.272, 0.2688, 0.4418], ["Si", 0.0078, 0.5381, 0.454], ["Si", 0.2273, 0.7277, 0.4408], ["Si", 0.5219, 0.0303, 0.4441], ["Si", 0.7261, 0.2335, 0.4385], ["Si", 0.4717, 0.4803, 0.4412], ["Si", 0.7699, 0.7898, 0.4506], ["Si", 0.1143, 0.3806, 0.4053], ["Si", 0.3796, 0.1308, 0.3972], ["Si", 0.1205, 0.8844, 0.4029], ["Si", 0.3661, 0.6209, 0.3961], ["Si", 0.6184, 0.3775, 0.3973], ["Si", 0.8694, 0.1267, 0.3959], ["Si", 0.6242, 0.8791, 0.4013], ["Si", 0.8696, 0.636, 0.4048], ["Si", 0.0006, 0.2538, 0.3556], ["Si", 0.2495, 0.0007, 0.3557], ["Si", 0.9989, 0.7537, 0.3566], ["Si", 0.2417, 0.4936, 0.3543], ["Si", 0.5013, 0.2516, 0.3518], ["Si", 0.7476, 0.9967, 0.3533], ["Si", 0.4998, 0.7504, 0.3556], ["Si", 0.7516, 0.5051, 0.3566], ["Si", 0.125, 0.125, 0.3092], ["Si", 0.375, 0.375, 0.3092], ["Si", 0.125, 0.625, 0.3092], ["Si", 0.375, 0.875, 0.3092], ["Si", 0.625, 0.125, 0.3092], ["Si", 0.875, 0.375, 0.3092], ["Si", 0.625, 0.625, 0.3092], ["Si", 0.875, 0.875, 0.3092], ["Si", 0.0, 0.0, 0.2651], ["Si", 0.25, 0.25, 0.2651], ["Si", 0.0, 0.5, 0.2651], ["Si", 0.25, 0.75, 0.2651], ["Si", 0.5, 0.0, 0.2651], ["Si", 0.75, 0.25, 0.2651], ["Si", 0.5, 0.5, 0.2651], ["Si", 0.75, 0.75, 0.2651], ["Si", 0.125, 0.375, 0.2209], ["Si", 0.375, 0.125, 0.2209], ["Si", 0.125, 0.875, 0.2209], ["Si", 0.375, 0.625, 0.2209], ["Si", 0.625, 0.375, 0.2209], ["Si", 0.875, 0.125, 0.2209], ["Si", 0.625, 0.875, 0.2209], ["Si", 0.875, 0.625, 0.2209], ["Si", 0.0, 0.25, 0.1767], ["Si", 0.25, 0.0, 0.1767], ["Si", 0.0, 0.75, 0.1767], ["Si", 0.25, 0.5, 0.1767], ["Si", 0.5, 0.25, 0.1767], ["Si", 0.75, 0.0, 0.1767], ["Si", 0.5, 0.75, 0.1767], ["Si", 0.75, 0.5, 0.1767], ["Si", 0.125, 0.125, 0.1325], ["Si", 0.375, 0.375, 0.1325], ["Si", 0.125, 0.625, 0.1325], ["Si", 0.375, 0.875, 0.1325], ["Si", 0.625, 0.125, 0.1325], ["Si", 0.875, 0.375, 0.1325], ["Si", 0.625, 0.625, 0.1325], ["Si", 0.875, 0.875, 0.1325], ["Si", 0.004, 0.9968, 0.0869], ["Si", 0.2452, 0.2548, 0.0901], ["Si", 0.9956, 0.5011, 0.088], ["Si", 0.2559, 0.7521, 0.0901], ["Si", 0.4968, 0.0045, 0.0887], ["Si", 0.749, 0.2506, 0.0854], ["Si", 0.5029, 0.498, 0.0892], ["Si", 0.7579, 0.7451, 0.0893], ["Si", 0.1173, 0.3726, 0.0451], ["Si", 0.3807, 0.148, 0.0459], ["Si", 0.1488, 0.8812, 0.0434], ["Si", 0.3836, 0.6305, 0.0475], ["Si", 0.6221, 0.3823, 0.0401], ["Si", 0.8778, 0.1212, 0.0425], ["Si", 0.6251, 0.8691, 0.0509], ["Si", 0.8847, 0.6303, 0.0404], ["Si", 0.0246, 0.2232, 0.9979], ["Si", 0.2551, 0.0395, 0.0001], ["Si", 0.0544, 0.7281, 0.0022], ["Si", 0.2462, 0.5103, 0.01], ["Si", 0.4506, 0.3081, 0.997], ["Si", 0.7313, 0.9988, 0.0064], ["Si", 0.5301, 0.7323, 0.0031], ["Si", 0.735, 0.524, 0.9982], ["Al", 0.5179, 0.0805, 0.9476], ["O", 0.1241, 0.586, 0.8645], ["O", 0.3445, 0.4132, 0.9842], ["O", 0.4026, 0.2184, 0.6992], ["Ho", 0.9177, 0.2948, 0.5298], ["Al", 0.2625, 0.7452, 0.6577], ["O", 0.5995, 0.0468, 0.9018], ["O", 0.1795, 0.6084, 0.6546], ["Al", 0.8953, 0.6088, 0.758], ["O", 0.546, 0.7236, 0.7856], ["Al", 0.2365, 0.4581, 0.6686], ["O", 0.525, 0.9629, 0.8043], ["Al", 0.8971, 0.8781, 0.9301], ["O", 0.9032, 0.1146, 0.7573], ["O", 0.8689, 0.5385, 0.6614], ["O", 0.0908, 0.1388, 0.8262], ["O", 0.5206, 0.4439, 0.765], ["O", 0.9862, 0.9942, 0.6537], ["O", 0.8785, 0.8914, 0.4586], ["O", 0.9485, 0.5115, 0.5036], ["Al", 0.6712, 0.7647, 0.5521], ["Al", 0.4051, 0.2805, 0.8927], ["Al", 0.7873, 0.6719, 0.6389], ["Al", 0.8654, 0.3548, 0.9221], ["Ho", 0.6547, 0.2151, 0.6771], ["O", 0.2572, 0.4399, 0.7294], ["O", 0.3073, 0.8047, 0.7948], ["O", 0.4773, 0.9786, 0.4907], ["O", 0.7924, 0.4255, 0.569], ["O", 0.7931, 0.6709, 0.5777], ["O", 0.6307, 0.6293, 0.9864], ["O", 0.8867, 0.0193, 0.8953], ["O", 0.4067, 0.4713, 0.6611], ["O", 0.3982, 0.7042, 0.628], ["O", 0.7328, 0.5993, 0.7533], ["Al", 0.8968, 0.1174, 0.6322], ["O", 0.3493, 0.0285, 0.9537], ["O", 0.3133, 0.1578, 0.8733], ["Al", 0.4457, 0.3982, 0.8117], ["O", 0.915, 0.4174, 0.8742], ["Al", 0.2383, 0.2215, 0.5378], ["O", 0.5475, 0.9977, 0.6827], ["O", 0.6716, 0.527, 0.8446], ["O", 0.1465, 0.2354, 0.7423], ["O", 0.368, 0.5373, 0.8229], ["O", 0.6533, 0.8624, 0.5965], ["Al", 0.2069, 0.2682, 0.8345], ["O", 0.6167, 0.0865, 0.991], ["O", 0.7251, 0.7587, 0.4989], ["O", 0.6348, 0.1382, 0.7473], ["O", 0.931, 0.615, 0.8141], ["Al", 0.2758, 0.5369, 0.8692], ["O", 0.7858, 0.4559, 0.9558], ["O", 0.5172, 0.5205, 0.4891], ["O", 0.2451, 0.3846, 0.617], ["O", 0.3158, 0.7752, 0.4783], ["O", 0.5742, 0.3158, 0.6217], ["Al", 0.6329, 0.6728, 0.8316], ["O", 0.9322, 0.1393, 0.5769], ["O", 0.6246, 0.1345, 0.4569], ["Ho", 0.3815, 0.6272, 0.7563], ["O", 0.0168, 0.8769, 0.8323], ["Al", 0.2638, 0.964, 0.5932], ["O", 0.1855, 0.0791, 0.5617], ["O", 0.2409, 0.186, 0.4834], ["O", 0.7576, 0.0494, 0.652], ["Al", 0.7415, 0.0989, 0.8836], ["O", 0.5237, 0.3334, 0.8577], ["Al", 0.4167, 0.3727, 0.6096], ["Al", 0.4367, 0.8405, 0.8259], ["Al", 0.5012, 0.6014, 0.6556], ["O", 0.5197, 0.6713, 0.706], ["O", 0.7971, 0.2913, 0.4788], ["Al", 0.7632, 0.1738, 0.7794], ["O", 0.3475, 0.0471, 0.6297], ["O", 0.9688, 0.2717, 0.9529], ["O", 0.1317, 0.9801, 0.8999], ["Al", 0.3097, 0.2801, 0.7392], ["Al", 0.0957, 0.3962, 0.7446], ["O", 0.3733, 0.9955, 0.7343], ["Al", 0.2523, 0.89, 0.749], ["Al", 0.6931, 0.372, 0.8533], ["O", 0.151, 0.6145, 0.9864], ["O", 0.5282, 0.7497, 0.8657], ["O", 0.031, 0.8127, 0.9586], ["O", 0.1234, 0.6331, 0.4622], ["Al", 0.2847, 0.0197, 0.8989], ["O", 0.5112, 0.7351, 0.5397], ["O", 0.648, 0.5732, 0.6348], ["O", 0.467, 0.2446, 0.9459], ["Ho", 0.9051, 0.9209, 0.7151], ["Al", 0.0235, 0.0181, 0.8597], ["Al", 0.0287, 0.0347, 0.5468], ["O", 0.2918, 0.5586, 0.5504], ["O", 0.998, 0.0773, 0.493], ["Al", 0.3946, 0.065, 0.6809], ["Al", 0.8889, 0.5561, 0.5556], ["Al", 0.0638, 0.1138, 0.7675], ["O", 0.068, 0.4237, 0.6817], ["O", 0.4761, 0.801, 0.9605], ["Al", 0.6801, 0.4405, 0.7587], ["O", 0.1847, 0.8596, 0.6301], ["O", 0.7484, 0.7954, 0.8292], ["Al", 0.1697, 0.4615, 0.5724], ["Al", 0.0123, 0.4923, 0.8399], ["O", 0.3141, 0.6508, 0.9076], ["O", 0.3719, 0.3093, 0.5534], ["O", 0.9163, 0.7547, 0.8942], ["O", 0.9387, 0.7496, 0.7402], ["Al", 0.5439, 0.0012, 0.7443], ["O", 0.0098, 0.8904, 0.5661], ["O", 0.112, 0.9715, 0.7475], ["O", 0.3369, 0.2812, 0.7963], ["O", 0.0288, 0.537, 0.5884], ["O", 0.276, 0.3756, 0.879], ["Al", 0.416, 0.8484, 0.5117], ["O", 0.7259, 0.7885, 0.6781], ["O", 0.3246, 0.8481, 0.56], ["O", 0.3622, 0.383, 0.4627], ["O", 0.1076, 0.3902, 0.8077], ["O", 0.3506, 0.8833, 0.8791], ["O", 0.6892, 0.8968, 0.75], ["O", 0.7356, 0.3687, 0.7124], ["O", 0.943, 0.4566, 0.7457], ["Al", 0.9053, 0.7619, 0.8377], ["Al", 0.6599, 0.9211, 0.6474], ["O", 0.9531, 0.7366, 0.6426], ["Al", 0.6495, 0.734, 0.7323], ["O", 0.7913, 0.9141, 0.9689], ["Al", 0.8895, 0.396, 0.6886], ["Al", 0.6837, 0.9292, 0.8073], ["Al", 0.4289, 0.7618, 0.9093], ["O", 0.1198, 0.3348, 0.5417], ["Ho", 0.1324, 0.7675, 0.8941], ["Al", 0.024, 0.8661, 0.6203], ["Al", 0.6501, 0.4462, 0.5965], ["Al", 0.4153, 0.4532, 0.5264], ["O", 0.7496, 0.2613, 0.8933], ["O", 0.7488, 0.0701, 0.8257], ["O", 0.139, 0.1276, 0.9861], ["O", 0.7365, 0.3259, 0.7995], ["O", 0.5017, 0.4901, 0.5756], ["O", 0.2733, 0.7657, 0.7131], ["Al", 0.381, 0.6904, 0.5707], ["O", 0.8701, 0.2568, 0.6593], ["Al", 0.0206, 0.5813, 0.6456]]}, "structure_after_r2scan": {"lattice_angstrom": [[10.88, 0.0, 0.0], [0.0, 10.88, 0.0], [0.0, 0.0, 30.783]], "sites_fractional": [["Si", 0.972, 0.9999, 0.4444], ["Si", 0.2704, 0.2635, 0.439], ["Si", 0.0093, 0.5329, 0.4507], ["Si", 0.2261, 0.7255, 0.4384], ["Si", 0.5218, 0.0277, 0.442], ["Si", 0.7268, 0.2309, 0.4362], ["Si", 0.4699, 0.4762, 0.4384], ["Si", 0.769, 0.786, 0.447], ["Si", 0.1125, 0.3768, 0.4044], ["Si", 0.3796, 0.128, 0.3955], ["Si", 0.1204, 0.884, 0.402], ["Si", 0.3655, 0.6194, 0.3947], ["Si", 0.6191, 0.3765, 0.3962], ["Si", 0.8692, 0.125, 0.3943], ["Si", 0.6225, 0.877, 0.3999], ["Si", 0.8699, 0.6329, 0.4033], ["Si", 0.9997, 0.2523, 0.3545], ["Si", 0.2489, 0.9994, 0.3546], ["Si", 0.9988, 0.7531, 0.3558], ["Si", 0.2407, 0.4914, 0.3535], ["Si", 0.5012, 0.2507, 0.3511], ["Si", 0.7465, 0.9952, 0.3524], ["Si", 0.4989, 0.749, 0.3546], ["Si", 0.7513, 0.5042, 0.3554], ["Si", 0.125, 0.125, 0.3092], ["Si", 0.375, 0.375, 0.3092], ["Si", 0.125, 0.625, 0.3092], ["Si", 0.375, 0.875, 0.3092], ["Si", 0.625, 0.125, 0.3092], ["Si", 0.875, 0.375, 0.3092], ["Si", 0.625, 0.625, 0.3092], ["Si", 0.875, 0.875, 0.3092], ["Si", 0.0, 0.0, 0.2651], ["Si", 0.25, 0.25, 0.2651], ["Si", 0.0, 0.5, 0.2651], ["Si", 0.25, 0.75, 0.2651], ["Si", 0.5, 0.0, 0.2651], ["Si", 0.75, 0.25, 0.2651], ["Si", 0.5, 0.5, 0.2651], ["Si", 0.75, 0.75, 0.2651], ["Si", 0.125, 0.375, 0.2209], ["Si", 0.375, 0.125, 0.2209], ["Si", 0.125, 0.875, 0.2209], ["Si", 0.375, 0.625, 0.2209], ["Si", 0.625, 0.375, 0.2209], ["Si", 0.875, 0.125, 0.2209], ["Si", 0.625, 0.875, 0.2209], ["Si", 0.875, 0.625, 0.2209], ["Si", 0.0, 0.25, 0.1767], ["Si", 0.25, 0.0, 0.1767], ["Si", 0.0, 0.75, 0.1767], ["Si", 0.25, 0.5, 0.1767], ["Si", 0.5, 0.25, 0.1767], ["Si", 0.75, 0.0, 0.1767], ["Si", 0.5, 0.75, 0.1767], ["Si", 0.75, 0.5, 0.1767], ["Si", 0.125, 0.125, 0.1325], ["Si", 0.375, 0.375, 0.1325], ["Si", 0.125, 0.625, 0.1325], ["Si", 0.375, 0.875, 0.1325], ["Si", 0.625, 0.125, 0.1325], ["Si", 0.875, 0.375, 0.1325], ["Si", 0.625, 0.625, 0.1325], ["Si", 0.875, 0.875, 0.1325], ["Si", 0.0032, 0.998, 0.086], ["Si", 0.2464, 0.2535, 0.0888], ["Si", 0.9978, 0.4972, 0.0878], ["Si", 0.2576, 0.7509, 0.0895], ["Si", 0.4987, 0.0023, 0.0877], ["Si", 0.7494, 0.2479, 0.084], ["Si", 0.5026, 0.497, 0.088], ["Si", 0.7574, 0.7438, 0.0891], ["Si", 0.118, 0.3706, 0.0427], ["Si", 0.3789, 0.1428, 0.0434], ["Si", 0.1486, 0.8805, 0.0433], ["Si", 0.3835, 0.6298, 0.0454], ["Si", 0.6194, 0.3775, 0.0382], ["Si", 0.8771, 0.1184, 0.039], ["Si", 0.6259, 0.8655, 0.0487], ["Si", 0.881, 0.6223, 0.0411], ["Si", 0.0265, 0.2214, 0.9945], ["Si", 0.2524, 0.0357, 0.9966], ["Si", 0.0467, 0.7262, 0.0056], ["Si", 0.2468, 0.5095, 0.007], ["Si", 0.4469, 0.3031, 0.9941], ["Si", 0.7304, 0.9922, 0.0023], ["Si", 0.5322, 0.7278, 0.0004], ["Si", 0.7335, 0.5181, 0.9962], ["Al", 0.5141, 0.0704, 0.945], ["O", 0.1198, 0.5607, 0.8694], ["O", 0.3436, 0.4113, 0.9808], ["O", 0.4104, 0.2046, 0.6969], ["Ho", 0.9198, 0.282, 0.5278], ["Al", 0.2598, 0.7317, 0.6545], ["O", 0.5976, 0.0421, 0.8988], ["O", 0.1778, 0.5945, 0.6511], ["Al", 0.9058, 0.595, 0.7536], ["O", 0.5502, 0.7099, 0.7803], ["Al", 0.2362, 0.445, 0.6657], ["O", 0.5374, 0.9437, 0.8006], ["Al", 0.8997, 0.8758, 0.927], ["O", 0.9123, 0.105, 0.7542], ["O", 0.8679, 0.5214, 0.6579], ["O", 0.0995, 0.1229, 0.8236], ["O", 0.5214, 0.4315, 0.7611], ["O", 0.9686, 0.9735, 0.653], ["O", 0.8763, 0.889, 0.4554], ["O", 0.9501, 0.5013, 0.4997], ["Al", 0.6701, 0.7493, 0.5484], ["Al", 0.412, 0.2643, 0.8886], ["Al", 0.7877, 0.6579, 0.6349], ["Al", 0.8619, 0.3484, 0.9202], ["Ho", 0.6547, 0.2076, 0.6753], ["O", 0.2599, 0.4282, 0.7265], ["O", 0.3151, 0.7899, 0.7911], ["O", 0.4774, 0.9735, 0.4883], ["O", 0.793, 0.4099, 0.5652], ["O", 0.7906, 0.6536, 0.5727], ["O", 0.6324, 0.6252, 0.983], ["O", 0.8938, 0.0119, 0.892], ["O", 0.4065, 0.46, 0.6578], ["O", 0.3953, 0.6901, 0.6244], ["O", 0.7432, 0.5913, 0.7486], ["Al", 0.8898, 0.1042, 0.6302], ["O", 0.3422, 0.0155, 0.95], ["O", 0.3143, 0.1417, 0.8703], ["Al", 0.4528, 0.3897, 0.8098], ["O", 0.889, 0.4153, 0.8684], ["Al", 0.2405, 0.2092, 0.5345], ["O", 0.5511, 0.9766, 0.6812], ["O", 0.674, 0.5053, 0.8283], ["O", 0.1551, 0.2226, 0.7403], ["O", 0.3663, 0.5263, 0.819], ["O", 0.6539, 0.8439, 0.5933], ["Al", 0.2137, 0.254, 0.8322], ["O", 0.6138, 0.0786, 0.9879], ["O", 0.722, 0.7522, 0.4948], ["O", 0.6446, 0.1203, 0.7434], ["O", 0.9453, 0.6091, 0.81], ["Al", 0.2776, 0.5224, 0.8664], ["O", 0.7854, 0.4544, 0.9526], ["O", 0.5177, 0.5112, 0.4865], ["O", 0.2466, 0.372, 0.6136], ["O", 0.3149, 0.7736, 0.4756], ["O", 0.5748, 0.3045, 0.619], ["Al", 0.6365, 0.6564, 0.8252], ["O", 0.9357, 0.1306, 0.5757], ["O", 0.6243, 0.1323, 0.454], ["Ho", 0.3865, 0.6139, 0.7523], ["O", 0.972, 0.893, 0.8137], ["Al", 0.2612, 0.9518, 0.5919], ["O", 0.1878, 0.0677, 0.5588], ["O", 0.2432, 0.1763, 0.4798], ["O", 0.7406, 0.0498, 0.6407], ["Al", 0.743, 0.0876, 0.8813], ["O", 0.5316, 0.3245, 0.8555], ["Al", 0.418, 0.3608, 0.6066], ["Al", 0.4453, 0.824, 0.8222], ["Al", 0.5016, 0.5895, 0.6521], ["O", 0.5234, 0.6596, 0.7019], ["O", 0.8013, 0.2854, 0.4764], ["Al", 0.7707, 0.1573, 0.7763], ["O", 0.3457, 0.0313, 0.629], ["O", 0.9757, 0.2749, 0.949], ["O", 0.1369, 0.9349, 0.8893], ["Al", 0.3189, 0.2702, 0.7369], ["Al", 0.0999, 0.381, 0.742], ["O", 0.3807, 0.9827, 0.7331], ["Al", 0.2609, 0.8759, 0.746], ["Al", 0.7162, 0.3613, 0.8495], ["O", 0.1482, 0.6193, 0.9813], ["O", 0.5313, 0.7218, 0.8612], ["O", 0.0134, 0.8063, 0.9617], ["O", 0.1225, 0.6304, 0.4591], ["Al", 0.2852, 0.9981, 0.8933], ["O", 0.5089, 0.7251, 0.5358], ["O", 0.6479, 0.5611, 0.6308], ["O", 0.4637, 0.2355, 0.9435], ["Ho", 0.9238, 0.9042, 0.7196], ["Al", 0.023, 0.9968, 0.8532], ["Al", 0.0292, 0.0264, 0.545], ["O", 0.2912, 0.5467, 0.5468], ["O", 0.9972, 0.072, 0.4911], ["Al", 0.4005, 0.0497, 0.6794], ["Al", 0.8896, 0.541, 0.5521], ["Al", 0.0718, 0.1014, 0.7652], ["O", 0.0696, 0.408, 0.6789], ["O", 0.4792, 0.7926, 0.9567], ["Al", 0.6841, 0.4326, 0.7596], ["O", 0.1789, 0.8467, 0.6275], ["O", 0.7508, 0.7752, 0.828], ["Al", 0.1703, 0.4474, 0.5691], ["Al", 0.0098, 0.4796, 0.8381], ["O", 0.3208, 0.637, 0.9045], ["O", 0.3738, 0.2972, 0.5497], ["O", 0.9385, 0.7586, 0.8886], ["O", 0.964, 0.7233, 0.7305], ["Al", 0.5525, 0.9852, 0.742], ["O", 0.0085, 0.8824, 0.5638], ["O", 0.122, 0.9605, 0.7434], ["O", 0.3426, 0.272, 0.794], ["O", 0.0281, 0.5184, 0.5848], ["O", 0.2838, 0.3613, 0.8755], ["Al", 0.4162, 0.843, 0.5097], ["O", 0.7294, 0.7758, 0.6738], ["O", 0.3241, 0.8388, 0.5579], ["O", 0.3602, 0.3782, 0.459], ["O", 0.1075, 0.3766, 0.8071], ["O", 0.3739, 0.8754, 0.8749], ["O", 0.7066, 0.879, 0.7477], ["O", 0.7343, 0.3607, 0.7114], ["O", 0.9471, 0.4401, 0.7436], ["Al", 0.9118, 0.7557, 0.8328], ["Al", 0.6626, 0.909, 0.6435], ["O", 0.9512, 0.7161, 0.6352], ["Al", 0.6561, 0.7213, 0.7272], ["O", 0.7825, 0.9125, 0.9616], ["Al", 0.8872, 0.3821, 0.6873], ["Al", 0.6971, 0.9131, 0.8048], ["Al", 0.4371, 0.749, 0.9052], ["O", 0.1217, 0.3218, 0.5376], ["Ho", 0.132, 0.7242, 0.9101], ["Al", 0.0172, 0.852, 0.6179], ["Al", 0.6514, 0.4332, 0.5933], ["Al", 0.4162, 0.4428, 0.5237], ["O", 0.7545, 0.248, 0.8918], ["O", 0.752, 0.0574, 0.8234], ["O", 0.1369, 0.1221, 0.9803], ["O", 0.7456, 0.3067, 0.7961], ["O", 0.5024, 0.4779, 0.5725], ["O", 0.2786, 0.7523, 0.7095], ["Al", 0.3795, 0.68, 0.5672], ["O", 0.8674, 0.2412, 0.6593], ["Al", 0.0191, 0.5641, 0.6423]]}, "definitions": "The barrier for holes is the channel's valence edge less the insulator's, and that for electrons is the insulator's conduction edge less the channel's. By our own rule, the glass's valence edge passes over one filled level for every 20 anions, which in oxides usually puts it 0.2 to 0.7 eV under the highest, and with nitrogen can put it further. Its conduction edge passes over up to as many empty levels that are spread over fewer than ten atoms.", "run_times": ["r²SCAN and HSE06 on the channel's crystal in our DFT code (8 atoms): 26 s on 16 vCPUs (Intel Xeon).", "melt, quench and vibrations of the glass with PET-MAD, 6 runs (120 atoms): 2,425 to 4,408 s each on 4 vCPUs (AMD EPYC).", "r²SCAN relaxation of the glass in our DFT code, 6 runs (120 atoms): 76 to 588 s each on 16 vCPUs (AMD EPYC, Intel Xeon).", "levels of the glass in our DFT code, once with HSE06 and twice with dielectric-dependent PBE0, 6 runs (120 atoms): 117 to 457 s each on 16 vCPUs (AMD EPYC, Intel Xeon).", "melt and quench of the insulator on the channel with PET-MAD, 10 runs (234 atoms): 1,118 to 1,549 s each on 16 vCPUs (AMD EPYC).", "r²SCAN relaxation of the stack in our DFT code, 10 runs (234 atoms): 147 to 346 s each on 16 vCPUs (Intel Xeon)."]}